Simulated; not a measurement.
{"formula": "C10H10Cl2N2", "space_group": "C2/c", "property": "spin–orbit splittings at the band edges", "method": {"name": "r²SCAN with spin–orbit coupling", "program": "dft", "known_error": "In our tests on 11 semiconductors with no atom heavier than tellurium, r²SCAN's split-off energies were typically 5% under the measured ones (in Carrier and Wei, arXiv:cond-mat/0403409), while its gaps are usually too narrow, and its spin splittings have had only one test against measurement (Sakano et al., arXiv:1205.3005)."}, "notes": ["The bands, and so the gap, were made self-consistent with spin–orbit coupling, with no atom moved.", "The crystal has an inversion, which with time reversal keeps every level twofold, so no band's spins are split.", "Coordinates of k are in the reciprocal axes of the conventional cell.", "The remaining notes are on the crystal's structure and ground state.", "In a crystal of molecules, the gap in r²SCAN+rVV10 was typically 35 to 45% narrower than by G₀W₀ in our tests."], "structure": {"cell": {"a": 12.609, "b": 12.094, "c": 6.89, "beta": 113.16}, "sites": [["C", "4e", 0, 0.0773, 0.25], ["C", "4e", 0, 0.1992, 0.25], ["C", "8f", 0.0875, 0.3719, 0.228], ["C", "8f", 0.0904, 0.2581, 0.2288], ["C", "8f", 0.1008, 0.0961, 0.802], ["C", "8f", 0.1031, 0.0178, 0.3037], ["H", "4e", 0, 0.5105, 0.25], ["H", "4e", 0, 0.765, 0.25], ["H", "8f", 0.1522, 0.4244, 0.2093], ["H", "8f", 0.1626, 0.2174, 0.2102], ["H", "8f", 0.1764, 0.1482, 0.8457], ["H", "8f", 0.1858, 0.0588, 0.3466], ["N", "4e", 0, 0.4249, 0.25], ["N", "4e", 0, 0.8508, 0.25], ["Cl", "8f", 0.1524, 0.3625, 0.7772]], "relaxed_in": "r²SCAN+rVV10", "starting_structure": "a measured one from the Crystallography Open Database"}, "values": {"r²SCAN_gap_without_the_coupling_eV": 2.1, "r²SCAN_gap_with_the_coupling_eV": 2.09, "valence_top_at": "near k = (0.08, 0.08, 0.42)", "conduction_bottom_at": "near k = (0.13, 0, −0.33)", "valence_spin_splitting_meV": 0, "valence_spin_splitting_coefficient_α_eV_Å": 0, "conduction_spin_splitting_meV": 0, "conduction_spin_splitting_coefficient_α_eV_Å": 0}, "ground_state": {"method": "r²SCAN+rVV10", "program": "dft", "energy_above_hull_meV_per_atom": 222, "magnetic_order": "none"}, "notes_on_the_results": {"notes": ["Without the coupling, neither edge is a threefold level that lies clear of the other bands, so no split-off energy is given."]}, "run_times": {"this_property": ["r²SCAN single point (48 atoms, 18 k-points): 20 s on 4 vCPUs (Intel Xeon).", "r²SCAN single point (48 atoms, 90 k-points): 15 s on 16 vCPUs (Intel Xeon).", "r²SCAN single point with band energies, 5 runs (48 atoms, 18 k-points): from 7 s (bands at 8 k-points) to 33 s (bands at 69 k-points) on 16 vCPUs (Intel Xeon), summing to 73 s.", "r²SCAN+SOC single point with band energies (48 atoms, 18 k-points, with a search for the band edges over many further k-points): 20 s on 16 vCPUs (Intel Xeon).", "Together these used 30 vCPU-minutes."]}}